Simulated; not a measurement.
{"formula": "Ag2TaNbO6", "space_group": "P4/mmm", "property": "spin–orbit splittings at the band edges", "method": {"name": "r²SCAN with spin–orbit coupling", "program": "dft", "known_error": "In our tests on 11 semiconductors with no atom heavier than tellurium, r²SCAN's split-off energies were typically 5% under the measured ones (in Carrier and Wei, arXiv:cond-mat/0403409), while its gaps are usually too narrow, and its spin splittings have had only one test against measurement (Sakano et al., arXiv:1205.3005)."}, "notes": ["The bands, and so the gap, were made self-consistent with spin–orbit coupling, with no atom moved.", "The crystal has an inversion, which with time reversal keeps every level twofold, so no band's spins are split.", "The remaining notes are on the crystal's structure and ground state.", "r²SCAN puts Cu's and Ag's filled d levels too high, so such a compound's gap is typically 0.8 to 1.5 eV too narrow, and can close."], "caution": "The crystal's structure or ground state is in some doubt; see the notes after the results.", "values": {"r²SCAN_gap_without_the_coupling_eV": 1.87, "r²SCAN_gap_with_the_coupling_eV": 1.85, "valence_top_at": "M", "conduction_bottom_at": "Γ", "valence_spin_splitting_meV": 0, "valence_spin_splitting_coefficient_α_eV_Å": 0, "conduction_spin_splitting_meV": 0, "conduction_spin_splitting_coefficient_α_eV_Å": 0}, "structure": {"cell": {"a": 3.959, "c": 7.919}, "sites": [["Ag", "2g", 0, 0, 0.2511], ["Ta", "1c", 0.5, 0.5, 0], ["Nb", "1d", 0.5, 0.5, 0.5], ["O", "2e", 0, 0.5, 0.5], ["O", "2f", 0, 0.5, 0], ["O", "2h", 0.5, 0.5, 0.2499]], "relaxed_in": "r²SCAN", "starting_structure": "a calculated one from the Materials Project"}, "ground_state": {"method": "r²SCAN", "program": "dft", "energy_above_hull_meV_per_atom": 31, "magnetic_order": "none"}, "notes_on_the_results": {"notes": ["Without the coupling, neither edge is a threefold level that lies clear of the other bands, so no split-off energy is given.", "The remaining notes are on the crystal's structure and ground state.", "Another structure of this formula, one from the Materials Project in space group P2_12_12, lies 21 meV per atom below the crystal."]}, "run_times": {"this_property": ["r²SCAN+SOC single point with band energies (10 atoms, 64 k-points, with a search for the band edges over many further k-points): 9 s on 16 vCPUs (AMD EPYC)."]}}